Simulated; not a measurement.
{"formula": "BaO2", "space_group": "C2/c", "property": "point defect", "of": {"defect": "O vacancy"}, "method": {"name": "DD-RSH-CAM supercell at one k-point, with the atoms held where r²SCAN left them after a search in PBEsol, and corrected for its size", "program": "VASP 6.6.1, with our DFT code for the band gap and the permittivities, and pydefect 0.10.1 for the correction", "known_error": "Seven anion vacancies' levels were 0.2 eV from measured ones on average."}, "notes": ["Charges from +2 to −2 were calculated, in a supercell of 54 atoms whose images lie 9.5 Å apart. There, at one mean-value k-point, away from Γ, VASP relaxed eight defect structures with PBEsol, and then, with r²SCAN, the best at each charge that the defect held. A relaxation stops, often at its first step in the second functional, once it is predicted to gain under 4 meV more in the first or 8 meV in the second, and that gain is counted. One that runs out of steps may have up to 50 meV left. The size correction (after Kumagai and Oba) uses a static permittivity of 13.2 to 19.2 by axis.", "In our tests on nine oxides of Zn, Cd or main-group metals, DD-RSH-CAM's gap was always wider than the measured one, by 0.7 eV on average. So this gap may be too wide, and levels may lie nearer one edge or both than is given.", "The remaining notes are on the crystal's structure and ground state.", "The gap in r²SCAN is typically 20 to 30% too narrow, by our tests."], "caution": "Some of these results are doubtful; see the notes after them.", "values": {"host_band_gap_eV": 6.7, "stable_charges": null, "transition_levels": [{"charges": "0/-2", "above_valence_band_eV": null, "below_conduction_band_eV": null}]}, "structure": {"cell": {"a": 6.978, "b": 4.308, "c": 6.764, "beta": 101.95}, "sites": [["Ba", "4e", 0, 0.1712, 0.25], ["O", "8f", 0.1882, 0.371, 0.9433]], "relaxed_in": "r²SCAN", "starting_structure": "a calculated one from the Alexandria database"}, "ground_state": {"method": "r²SCAN", "program": "our DFT code", "energy_above_hull_meV_per_atom": 32, "magnetic_order": "none"}, "notes_on_the_results": {"notes": ["VASP then ran DD-RSH-CAM on three of the defect's structures and on the perfect cell, with the atoms held. Those are the states that were stable in r²SCAN or might become so, and the hybrid hasn't tested any other charge. The valence-band top is the perfect cell's highest level, moved by r²SCAN's step from its k-point to the true top, and the gap of 6.7 eV is DD-RSH-CAM's by our DFT code. DD-RSH-CAM's share of exact exchange falls from 100% at short range to 28% at long range, which is the inverse of the crystal's electronic permittivity, and is half way between at 0.3 Å.", "The study in r²SCAN has these doubts. At a charge of −2, but for the move of the conduction-band bottom to HSE06's, electrons are bound hardly more deeply than in the perfect crystal, if at all, and may lie on the host. So that charge isn't counted. Whether a charge more negative than 0 is stable isn't known, since that turns on an energy that this method can't give. The hybrid ran only on its structures, so a level beside a charge of −2 isn't settled here either.", "As the Fermi level rises through the gap, the defect's charge seems to go from 0 to −2. (0/−2) isn't settled, and came out 3.96 eV above the valence-band top and 2.74 eV below the conduction-band bottom. It takes more than one electron at once (negative U), and there the charge −1 lies 0.25 eV higher. No positive state was found to be stable in the gap.", "Counting from the valence-band top, the study from r²SCAN's energies, in HSE06's gap of 5.0 eV, has (0/−2) at 2.65 eV. That puts (0/−2) 2.34 eV below HSE06's conduction-band bottom. Not all of that study's levels are settled.", "At a charge of 0, its nearest O (at first 1.46 Å away) moves about 0.55 Å inwards. At a charge of −2, its nearest O (at first 1.46 Å away) moves about 0.55 Å inwards, and two O have formed a bond of 1.52 Å.", "At a charge of −2, DD-RSH-CAM leaves a force of 2.4 eV/Å, net of any in the perfect cell, on an atom, so that state might gain up to some tenths of an eV by relaxing.", "The remaining notes are on the crystal's structure and ground state.", "The crystal lies 32 meV per atom above another structure of this formula, a measured one (COD 9013413) in space group I4/mmm."]}, "run_times": {"this_property": ["Our DFT code, r²SCAN DFPT permittivity and Born charges with their ground state (6 atoms, 96 k-points, further k-points of its own for the field's response): 8 s on 16 vCPUs (AMD EPYC).", "Our DFT code, RPA@r²SCAN dielectric matrix at one q-point with its ground state (6 atoms, 4 k-points, 893 empty bands, 150 eV screening cutoff): 10 s on 4 vCPUs (AMD EPYC).", "Our DFT code, DD-RSH-CAM single point (6 atoms, 63 k-points): 19 s on 16 vCPUs (AMD EPYC).", "Our DFT code, DD-RSH-CAM's screened stand-in single point with band energies (6 atoms, 63 k-points, bands at 3 k-points): 29 s on 16 vCPUs (AMD EPYC).", "Our DFT code, r²SCAN single point (6 atoms, 96 k-points): 5 s on 4 vCPUs (AMD EPYC).", "Our DFT code, HSE06 single point with band energies (6 atoms, 63 k-points, bands at 3 k-points): 26 s on 16 vCPUs (AMD EPYC).", "Our DFT code, r²SCAN single point with band energies (6 atoms, 196 k-points, bands at 4 k-points): 9 s on 4 vCPUs (AMD EPYC).", "Our DFT code, r²SCAN DFPT Γ-point phonons, permittivity and Born charges with their ground state (6 atoms, 96 k-points, further k-points of its own for the field's response): 13 s on 16 vCPUs (AMD EPYC).", "pydefect, finite-size charge corrections, 11 runs: 2 to 3 s each on 4 vCPUs, summing to 28 s.", "Its runs, timed or not, include those on the perfect crystal, and the semilocal search for the defect's structures."]}}